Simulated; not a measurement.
{"formula": "Ge4SeS3", "space_group": "P-1", "property": "Raman spectrum", "method": {"name": "harmonic modes at Γ, from force constants by displacements in r²SCAN+rVV10, and Born charges and Raman tensors by perturbation theory in r²SCAN, with Placzek's formula for a powder's areas at 532 nm and 300 K, off resonance", "program": "The DFT code, with our own scripts for the modes, their symmetries and their areas", "known_error": "In our tests on 40 insulators, half of 110 measured Raman lines were met within 1.4%, and nine in ten within 7%; the line of largest area was the one that is measured strongest in 8 of 10 crystals (whose spectra we took from memory), and no efficiency was set against a measured one."}, "notes": ["Strongest means of largest area. Widths aren't calculated, and a narrow line may stand taller.", "Only a few kinds of bond are examined in naming a mode's motion, so it may also stretch others.", "The remaining notes are on the crystal's structure and ground state.", "The gap in r²SCAN+rVV10 is typically 20 to 30% too narrow, by our tests."], "caution": "Some of these results are doubtful; see the notes after them.", "structure": {"cell": {"a": 5.772, "b": 5.772, "c": 11.264, "alpha": 101.97, "beta": 101.65, "gamma": 101.43}, "sites": [["Ge", "2i", 0.114, 0.2517, 0.117], ["Ge", "2i", 0.2436, 0.624, 0.6295], ["Ge", "2i", 0.2426, 0.8628, 0.3712], ["Ge", "2i", 0.3783, 0.2492, 0.8776], ["Se", "2i", 0.2989, 0.2984, 0.3498], ["S", "2i", 0.194, 0.2135, 0.6569], ["S", "2i", 0.2077, 0.6945, 0.1495], ["S", "2i", 0.2967, 0.8087, 0.8512]], "relaxed_in": "r²SCAN+rVV10", "starting_structure": "an ordered model of a disordered alloy, made by putting other elements into a structure from the Materials Project or the Crystallography Open Database and relaxing it with the learned potential PET-OMat"}, "values": {"lines_allowed_by_symmetry": 24, "strongest_line_cm-1": 192, "strongest_line_percent_of_area": 26, "strongest_line_efficiency_1e-9_per_cm_per_sr": 13000, "total_efficiency_1e-9_per_cm_per_sr": 50000, "lines": [{"frequency_cm-1": 41, "symmetry": "Ag", "area_percent_of_strongest": null, "kinetic_energy_and_motion": "Ge 64%, S 18%, Se 18%"}, {"frequency_cm-1": 46, "symmetry": "Ag", "area_percent_of_strongest": null, "kinetic_energy_and_motion": "Ge 64%, Se 19%, S 17%"}, {"frequency_cm-1": 63, "symmetry": "Ag", "area_percent_of_strongest": 5, "kinetic_energy_and_motion": "Ge 66%, Se 17%, S 17%"}, {"frequency_cm-1": 74, "symmetry": "Ag", "area_percent_of_strongest": 2, "kinetic_energy_and_motion": "Ge 70%, Se 19%"}, {"frequency_cm-1": 77, "symmetry": "Ag", "area_percent_of_strongest": 6, "kinetic_energy_and_motion": "Ge 76%, S 16%"}, {"frequency_cm-1": 82, "symmetry": "Ag", "area_percent_of_strongest": 12, "kinetic_energy_and_motion": "Ge 55%, Se 28%, S 17%"}, {"frequency_cm-1": 90, "symmetry": "Ag", "area_percent_of_strongest": 17, "kinetic_energy_and_motion": "Ge 68%, S 16%, Se 16%"}, {"frequency_cm-1": 96, "symmetry": "Ag", "area_percent_of_strongest": 18, "kinetic_energy_and_motion": "Ge 80%, S 20%"}, {"frequency_cm-1": 107, "symmetry": "Ag", "area_percent_of_strongest": 56, "kinetic_energy_and_motion": "Ge 78%, S 19%"}, {"frequency_cm-1": 125, "symmetry": "Ag", "area_percent_of_strongest": 3, "kinetic_energy_and_motion": "Ge 71%, Se 16%"}, {"frequency_cm-1": 136, "symmetry": "Ag", "area_percent_of_strongest": 2, "kinetic_energy_and_motion": "Ge 81%, S 16%"}, {"frequency_cm-1": 142, "symmetry": "Ag", "area_percent_of_strongest": "<1", "kinetic_energy_and_motion": "Ge 81%, S 17%"}, {"frequency_cm-1": 180, "symmetry": "Ag", "area_percent_of_strongest": 31, "kinetic_energy_and_motion": "Se 55%, Ge 43%; stretches Ge–Se"}, {"frequency_cm-1": 192, "symmetry": "Ag", "area_percent_of_strongest": 100, "kinetic_energy_and_motion": "Ge 52%, Se 45%; stretches Ge–Se"}, {"frequency_cm-1": 198, "symmetry": "Ag", "area_percent_of_strongest": 19, "kinetic_energy_and_motion": "Ge 57%, Se 36%; stretches Ge–Se"}, {"frequency_cm-1": 226, "symmetry": "Ag", "area_percent_of_strongest": 10, "kinetic_energy_and_motion": "S 69%, Ge 31%; stretches Ge–S"}, {"frequency_cm-1": 235, "symmetry": "Ag", "area_percent_of_strongest": 9, "kinetic_energy_and_motion": "S 77%, Ge 20%; stretches Ge–S"}, {"frequency_cm-1": 241, "symmetry": "Ag", "area_percent_of_strongest": 73, "kinetic_energy_and_motion": "S 69%, Ge 29%; stretches Ge–S"}, {"frequency_cm-1": 256, "symmetry": "Ag", "area_percent_of_strongest": 5, "kinetic_energy_and_motion": "S 82%; stretches Ge–S"}, {"frequency_cm-1": 264, "symmetry": "Ag", "area_percent_of_strongest": 2, "kinetic_energy_and_motion": "S 84%; stretches Ge–S"}, {"frequency_cm-1": 272, "symmetry": "Ag", "area_percent_of_strongest": "<1", "kinetic_energy_and_motion": "S 83%, Ge 15%; stretches Ge–S"}, {"frequency_cm-1": 278, "symmetry": "Ag", "area_percent_of_strongest": 5, "kinetic_energy_and_motion": "S 81%, Ge 18%; stretches Ge–S"}, {"frequency_cm-1": 282, "symmetry": "Ag", "area_percent_of_strongest": 7, "kinetic_energy_and_motion": "S 75%, Ge 24%; stretches Ge–S"}, {"frequency_cm-1": 324, "symmetry": "Ag", "area_percent_of_strongest": 2, "kinetic_energy_and_motion": "S 72%, Ge 26%; stretches Ge–S"}], "optical_modes_by_where_symmetry_allows_them": {"Raman": "24Ag", "infrared": "21Au"}, "mean_electronic_permittivity": 11.21}, "ground_state": {"method": "r²SCAN+rVV10", "program": "dft", "energy_above_hull_meV_per_atom": 27, "magnetic_order": "none"}, "notes_on_the_results": {"notes": ["Its lines under 50 cm⁻¹ aren't counted among the strongest, in the shares or in the efficiencies. They lie close to the laser's own line, and their areas go nearly as the inverse square of an unsure frequency. As calculated, and in percent of the strongest line above 50 cm⁻¹, those areas are 24 at 41 and 11 at 46 cm⁻¹.", "The line at 241 cm⁻¹ is 73% as strong as the strongest, so the calculation's error could make them change places.", "In the vibration at 192 cm⁻¹, with the largest move of an atom taken as 0.1 Å, the first-order changes of length include −0.02 to +0.04 Å for Ge–S (2.41 to 2.45 Å long, and changing most at 2.44) and +0.03 to +0.18 Å for Ge–Se (2.54 to 2.56 Å long, and changing most at 2.56).", "With a least direct gap of only 1.24 eV in r²SCAN+rVV10, the Raman strengths are rough, and in our test a gap of 1.2 eV gave ZnO the wrong strongest line. They grow fast as a gap narrows, so any error in the gap shows in them, and a laser of 2.33 eV that is near the real gap, or above it, gives other strengths, by resonance.", "A separate calculation of its harmonic spectrum, by frozen waves, found no imaginary mode at its own wavevectors."]}, "run_times": {"this_property": ["r²SCAN+rVV10 finite-difference Γ-point phonons with their ground state (16 atoms, 84 k-points): 7.7 min on 16 vCPUs (AMD EPYC).", "r²SCAN DFPT permittivity and Born charges with their ground state (16 atoms, 84 k-points, further k-points of its own for the field's response): 2.5 min on 16 vCPUs (AMD EPYC).", "r²SCAN DFPT Raman tensors and χ⁽²⁾ with their ground state (16 atoms, 32 k-points, 320-point k-mesh for the density and further k-points of its own for the field's response): 17 min on 16 vCPUs (AMD EPYC).", "Together these used 7.1 vCPU-hours."]}}